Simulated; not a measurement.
{"formula": "AuInTe2", "space_group": "Pbcn", "property": "Bader charges", "method": {"name": "r²SCAN+rVV10, with Bader's analysis of the density", "program": "our DFT code", "known_error": "In our tests on over 100 crystals, our DFT code's and VASP's mean charges of an element differed by 0.01 e in the median, and by about 0.3 e at most, in perchlorates, where our DFT code's match a calculation with all the electrons."}, "notes": ["A Bader charge is not an oxidation state: in a salt it's usually smaller, and in an alloy it also counts how the atoms share the space.", "Our own script averages the atoms' charges, and gives any maximum of the density on a bond between two like atoms of a non-metal or metalloid to those atoms.", "The values leave out spin–orbit coupling.", "The remaining notes are on the crystal's structure and ground state.", "The gap in r²SCAN+rVV10 is typically 20 to 30% too narrow, by our tests.", "With spin–orbit coupling a gap in r²SCAN+rVV10 is usually too narrow, so it needn't be nearer the real one than the gap without."], "structure": {"cell": {"a": 6.305, "b": 12.98, "c": 6.225}, "sites": [["Au", "4c", 0, 0.0929, 0.25], ["In", "4c", 0, 0.7497, 0.25], ["Te", "8d", 0.2114, 0.3855, 0.041]], "relaxed_in": "r²SCAN+rVV10", "starting_structure": "a calculated one from the Open Quantum Materials Database"}, "values": {"mean_charges_e": {"Au": -0.27, "In": 0.81, "Te": -0.27}, "mean_basin_volumes_Å3": {"Au": 30.1, "In": 23.2, "Te": 37.1}}, "ground_state": {"method": "r²SCAN+rVV10", "program": "our DFT code", "energy_above_hull_meV_per_atom": 9, "magnetic_order": "none"}, "run_times": {"this_property": ["Our DFT code, r²SCAN+rVV10 single point with Bader charges (16 atoms, 72 k-points): 60 s on 4 vCPUs (AMD EPYC)."]}}